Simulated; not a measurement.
{"formula": "TaNb2Ru5", "space_group": "Pbam", "property": "electric field gradients and quadrupole couplings", "method": {"name": "r²SCAN", "program": "dft", "known_error": "In our tests on 74 crystals, 83 quadrupole couplings of various elements lay typically 10% from the measured ones, and within 25% four times in five, though small ones can be far off."}, "notes": ["The gradients are for atoms at rest. Vzz is the tensor's principal value of largest size. A coupling is the size of eQVzz/h, for the isotope's tabulated quadrupole moment Q (Stone, IAEA, INDC(NDS)-0833, 2021). A site's number counts its element's sites in the structure's order.", "Spin–orbit coupling is left out, which can move the gradients at and beside Ta. In our tests it moved some heavy elements' by next to nothing, and Bi's in Bi₂Se₃ by over half."], "caution": "Some of these results are doubtful; see the notes after them.", "values": {"sites": {"Ta": {"Vzz_1e21_V_per_m2": 12.9, "asymmetry": 0.4, "isotope": "181Ta", "quadrupole_coupling_size_MHz": 986, "highest_NQR_line_MHz": 208}, "Nb": {"Vzz_1e21_V_per_m2": -1.64, "asymmetry": 0.68, "Vzz_axis": "at 37° to its shortest bond (to Ru)", "isotope": "93Nb", "quadrupole_coupling_size_MHz": 12.7, "highest_NQR_line_MHz": 2.03}, "Ru1": {"Vzz_1e21_V_per_m2": 5.49, "asymmetry": 0.74, "isotope": "101Ru", "quadrupole_coupling_size_MHz": 61.1, "highest_NQR_line_MHz": 16.9}, "Ru2": {"Vzz_1e21_V_per_m2": -5.21, "asymmetry": 0.3, "isotope": "101Ru", "quadrupole_coupling_size_MHz": 57.9, "highest_NQR_line_MHz": 17.1}, "Ru3": {"Vzz_1e21_V_per_m2": -4.88, "asymmetry": 0.99, "isotope": "101Ru", "quadrupole_coupling_size_MHz": 54.3, "highest_NQR_line_MHz": 14.4}}}, "structure": {"cell": {"a": 5.408, "b": 10.487, "c": 4.3}, "sites": [["Ta", "2a", 0, 0, 0], ["Nb", "4h", 0.1502, 0.3569, 0.5], ["Ru", "2c", 0, 0.5, 0], ["Ru", "4g", 0.127, 0.7636, 0], ["Ru", "4h", 0.1751, 0.1081, 0.5]], "relaxed_in": "r²SCAN", "starting_structure": "a guess, made by putting other elements into another crystal's structure, and relaxing or resizing it with learned potentials"}, "ground_state": {"method": "r²SCAN", "program": "dft", "energy_above_hull_meV_per_atom": 0, "magnetic_order": "none"}, "notes_on_the_results": {"notes": ["By Löwdin's projections, Nb's d orbitals hold 4.11 electrons, and dxy + dx²−y² − (dxz + dyz)/2 − dz² is −0.06, with z along the axis of Vzz. These counts move charge from anions to cations, so they compare only between sites with like neighbours, and to about 0.03 electron. A positive imbalance makes Vzz more positive, but uneven p orbitals, which aren't counted, often outweigh it.", "At Ta, Ru1, Ru2 and Ru3, a coarser mesh of k-points may change the gradient by up to a quarter, or by 0.04 × 10²¹ V/m² where it is small.", "Where the asymmetry is near 1, Vzz's sign and axis say little."]}, "run_times": {"this_property": ["r²SCAN single point with electric field gradients, 2 runs (16 atoms): 14 s (378 k-points) and 33 s (792 k-points) on 16 vCPUs (AMD EPYC).", "r²SCAN single point (16 atoms, 378 k-points): 19 s on 16 vCPUs (AMD EPYC).", "Together these used 18 vCPU-minutes."]}}